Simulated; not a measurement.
{"formula": "Ca2GaRuO6", "space_group": "P2_1/c", "property": "band gap", "method": {"name": "HSE06, without phonons or spin–orbit coupling", "program": "dft", "known_error": "In our one test on a magnet of a 4d or 5d metal HSE06's gap was about 2 eV wider than the measured one, and in 44 magnetic insulators of 3d metals it missed by 0.7 eV on average."}, "notes": ["Whether the gap is direct is judged in the zone of the magnetic cell, which is twice as large as the crystal's primitive cell and folds its bands.", "The remaining notes are on the crystal's structure and ground state.", "r²SCAN can choose the wrong magnetic order, or give one to a crystal that really has none."], "caution": "The crystal's structure or ground state is in some doubt; see the notes after the results.", "values": {"band_gap_eV": 2.35, "gap_type": "indirect, but nearly direct", "least_direct_gap_eV": 2.37}, "structure": {"cell": {"a": 5.35, "b": 5.465, "c": 9.299, "beta": 125.12}, "sites": [["Ca", "4e", 0.2605, 0.0502, 0.7491], ["Ga", "2a", 0, 0, 0], ["Ru", "2d", 0.5, 0, 0.5], ["O", "4e", 0.1662, 0.0219, 0.2511], ["O", "4e", 0.2498, 0.7047, 0.0436], ["O", "4e", 0.3425, 0.2083, 0.0447]], "relaxed_in": "r²SCAN", "starting_structure": "a calculated one from the Alexandria database"}, "ground_state": {"method": "r²SCAN", "program": "dft", "energy_above_hull_meV_per_atom": 0, "band_gap_eV": 1.08, "magnetic_order": "antiferromagnetic"}, "notes_on_the_results": {"notes": ["The remaining notes are on the crystal's structure and ground state.", "The ground state leaves out spin–orbit coupling, which is strong on Ru, and can change or remove the moments, and with them the order and any gap."]}, "run_times": {"this_property": ["HSE06 single point (40 atoms, 16 k-points, spin-polarised): 74 s on 16 vCPUs (AMD EPYC)."]}}